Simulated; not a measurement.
{"formula": "PtSnS3", "space_group": "Pnma", "property": "Mössbauer parameters", "of": {"nucleus": "119Sn"}, "method": {"name": "r²SCAN+rVV10", "program": "dft", "known_error": "In our tests its isomer shifts missed 27 measured ones by 0.12 mm/s on average, and its splittings were typically a quarter off, and too large for tin(II)."}, "notes": ["The parameters are for atoms at rest. Velocities are for the γ ray of 23.87 keV. The splitting has the sign of eQVzz, for the excited level's tabulated quadrupole moment Q of −132 mb (Stone, IAEA, INDC(NDS)-0833, 2021).", "The isomer shift is against CaSnO₃ or SnO₂, from the density at the nucleus by a straight line that is fitted to the measured shifts of 27 sites. How well it ranks similar crystals hasn't been tested.", "Spin–orbit coupling is left out, which can move the gradients at and beside Pt and Sn. In our tests it moved some heavy elements' by next to nothing, and Bi's in Bi₂Se₃ by over half."], "caution": "The crystal's structure or ground state is in some doubt; see the notes after the results.", "structure": {"cell": {"a": 8.565, "b": 3.661, "c": 13.193}, "sites": [["Pt", "4c", 0.1607, 0.25, 0.0513], ["Sn", "4c", -0.0009, 0.25, 0.6698], ["S", "4c", 0.006, 0.25, 0.8993], ["S", "4c", 0.1792, 0.25, 0.4966], ["S", "4c", 0.2936, 0.25, 0.2096]], "relaxed_in": "r²SCAN+rVV10", "starting_structure": "a calculated one from the Open Quantum Materials Database"}, "values": {"sites": {"Sn": {"isomer_shift_mm_per_s": 3.32, "quadrupole_splitting_mm_per_s": 1.56, "Vzz_1e21_V_per_m2": -17.4, "asymmetry": 0.71, "Vzz_axis": "along a"}}}, "ground_state": {"method": "r²SCAN+rVV10", "program": "dft", "energy_above_hull_meV_per_atom": 101, "magnetic_order": "none"}, "notes_on_the_results": {"notes": ["By Löwdin's projections, Sn's valence shell holds 1.79 s and 1.78 p electrons, of which the p orbital along the axis of Vzz holds 0.72 electrons, and the two across it 0.53 each on average. These counts move charge from anions to cations, so they compare only between sites with like neighbours, and to about 0.03 electron. In our tests an imbalance of under 0.2 electron followed the gradient poorly. In a few test crystals an s electron was worth about +3.6 mm/s of shift, and a p electron −0.4.", "The remaining notes are on the crystal's structure and ground state.", "The ground state's bands, in r²SCAN+rVV10, touch or overlap only slightly, and that functional can close a real gap."]}, "run_times": {"this_property": ["r²SCAN+rVV10 single point with electric field gradients, 2 runs (20 atoms): 18 s (220 k-points) and 24 s (504 k-points) on 16 vCPUs (AMD EPYC).", "r²SCAN+rVV10 single point (20 atoms, 220 k-points): 27 s on 16 vCPUs (AMD EPYC).", "Together these used 18 vCPU-minutes."]}}